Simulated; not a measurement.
{"formula": "Fe2RuPt9", "space_group": "P4/mmm", "property": "electric field gradients and quadrupole couplings", "method": {"name": "r²SCAN", "program": "our DFT code", "known_error": "In our tests on 74 crystals, none a known magnet or with a U, 83 quadrupole couplings lay typically 10% from the measured ones, but small ones can be far off, and in four salts with nearly degenerate d orbitals Fe's Mössbauer splittings were mostly 1.6 to 3 times too large."}, "notes": ["The gradients are for atoms at rest. Vzz is the tensor's principal value of largest size. A coupling is the size of eQVzz/h, for the isotope's tabulated quadrupole moment Q (Stone, IAEA, INDC(NDS)-0833, 2021). A site's number counts its element's sites in the structure's order. The gradients are calculated with harder PAW data than usual, which can change the gradients at elements other than Pt by about a tenth.", "Spin–orbit coupling is left out, which can move the gradients at and beside Pt. In our tests it moved some heavy elements' by next to nothing, and Bi's in Bi₂Se₃ by over half.", "The gradients are those of the magnetic state, whose order, uneven filling of the orbitals or slight distortion can give a site a gradient or an asymmetry that the structure's symmetry forbids. Where it makes a site's atoms differ, the largest is given. An NQR line leaves out the hyperfine field of that order, which would split it.", "The remaining notes are on the crystal's structure and ground state.", "r²SCAN puts the magnetic metals Cr, Fe and Co too low in energy beside many of their compounds, so one that has been made can seem unstable, most of all where that element is among its competing phases.", "The magnetic orders were compared without spin–orbit coupling, which is strong on Ru, and can change which is lowest.", "r²SCAN can give a metal moments that are too large, or that the real one lacks, and can choose the wrong order."], "caution": "Some of these results are doubtful; see the notes after them.", "structure": {"cell": {"a": 3.903, "c": 11.65}, "sites": [["Fe", "2g", 0, 0, 0.3343], ["Ru", "1a", 0, 0, 0], ["Pt", "1c", 0.5, 0.5, 0], ["Pt", "2e", 0, 0.5, 0.5], ["Pt", "2h", 0.5, 0.5, 0.3354], ["Pt", "4i", 0, 0.5, 0.1705]], "relaxed_in": "r²SCAN", "starting_structure": "a calculated one from the Alexandria database"}, "values": {"sites": {"Fe": {"Vzz_1e21_V_per_m2": -1.27, "asymmetry": 0.0}, "Ru": {"Vzz_1e21_V_per_m2": -2.41, "asymmetry": 0.0, "isotope": "101Ru", "quadrupole_coupling_size_MHz": 26.8, "highest_NQR_line_MHz": 8.04}}}, "ground_state": {"method": "r²SCAN", "program": "our DFT code", "energy_above_hull_meV_per_atom": 29, "magnetic_order": "antiferromagnetic"}, "notes_on_the_results": {"notes": ["At Pt1, a coarser mesh of k-points changes the gradient by 19%.", "By Löwdin's projections, Pt2's d orbitals hold 9.00 electrons, and dxy + dx²−y² − (dxz + dyz)/2 − dz² is +0.08, with z along the axis of Vzz; Pt3's d orbitals hold 9.00 electrons, and dxy + dx²−y² − (dxz + dyz)/2 − dz² is +0.09, with z along the axis of Vzz; Pt4's d orbitals hold 8.96 electrons, and dxy + dx²−y² − (dxz + dyz)/2 − dz² is +0.02, with z along the axis of Vzz. These counts move charge from anions to cations, so they compare only between sites with like neighbours, and to about 0.03 electron. A positive imbalance makes Vzz more positive, but uneven p orbitals, which aren't counted, often outweigh it.", "The gradient at Pt1, Pt2, Pt3 and Pt4 is what is left of large parts that cancel. In our repeats of gradients over 0.3 × 10²¹ V/m² that passed our other checks, our DFT code's and VASP's sizes differed by over a quarter at 3 of 36 sites of Pd and 12 of 55 of Pt.", "At Fe and Ru, a coarser mesh of k-points may change the gradient by up to a quarter, or by 0.04 × 10²¹ V/m² where it is small."]}, "run_times": {"this_property": ["Our DFT code, r²SCAN single point with electric field gradients, 2 runs (24 atoms, spin-polarised, 800 eV cutoff): 79 s (294 k-points) and 3.2 min (512 k-points) on 16 vCPUs.", "Our DFT code, r²SCAN single point (24 atoms, 294 k-points, spin-polarised): 96 s on 16 vCPUs (AMD EPYC).", "Together these used 98 vCPU-minutes."]}}